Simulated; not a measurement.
{"formula": "C12H14Br2CuN2", "space_group": "P2_1/c", "property": "effective masses", "method": {"name": "r²SCAN+rVV10 without spin–orbit coupling or phonons, as the bare bands' conductivity masses, averaged over each edge's carriers at 300 K", "program": "The DFT code and BoltzTraP2 26.3.1"}, "notes": ["A carrier's mass is the harmonic mean over directions.", "The distance to the next band is the least at one k-point, among the states within 0.1 eV of the edge.", "The moments are held in their order, which a real crystal may have lost at 300 K. Another order, even of nearly the same energy, can halve or double a heavy mass.", "Values are capped at 50 mₑ. A heavier mass is only rough, and the interpolation's noise can make it far too light.", "The remaining notes are on the crystal's structure and ground state.", "r²SCAN binds monovalent Cu in halides too weakly against divalent Cu and the metal, by 0.3 to 0.5 eV for each Cu atom in our tests against measurement. So it makes the real CuCl, CuBr and CuI unstable, and halides with less Cu too stable.", "Without a U, the gap in r²SCAN+rVV10 of a compound with moments on an open d shell can be several times too narrow.", "r²SCAN+rVV10 can choose the wrong magnetic order, or give one to a crystal that really has none."], "caution": "Some of these results are doubtful; see the notes after them.", "structure": {"cell": {"a": 3.959, "b": 14.096, "c": 11.731, "beta": 94.76}, "sites": [["N", "4e", 0.014, 0.1361, 0.0446], ["H", "4e", 0.0262, 0.1015, 0.6368], ["H", "4e", 0.084, 0.0826, 0.3908], ["H", "4e", 0.1978, 0.6055, 0.3054], ["H", "4e", 0.2078, 0.7244, 0.7425], ["H", "4e", 0.2278, 0.1776, 0.8985], ["H", "4e", 0.4022, 0.1627, 0.3576], ["H", "4e", 0.4727, 0.0845, 0.4752], ["Cu", "2a", 0, 0, 0], ["C", "4e", 0.0226, 0.1751, 0.6093], ["C", "4e", 0.1024, 0.6621, 0.3562], ["C", "4e", 0.1052, 0.7439, 0.8219], ["C", "4e", 0.1338, 0.203, 0.9772], ["C", "4e", 0.1462, 0.2013, 0.506], ["C", "4e", 0.2842, 0.1294, 0.4282], ["Br", "4e", 0.3824, 0.5379, 0.6689]], "relaxed_in": "r²SCAN+rVV10", "starting_structure": "a measured one from the Crystallography Open Database"}, "values": {"electron_mass_mₑ": "over 50", "electron_masses_by_direction_mₑ": {"normal to the bc plane": "over 50", "along c": "over 50", "along b": "over 50"}, "electron_density_of_states_mass_mₑ": 17, "effective_density_of_conduction_states_at_300_K_per_cm3": 1.8e+21, "distance_to_the_next_conduction_band_of_its_spin_eV": 0.0, "hole_mass_mₑ": 14, "hole_masses_by_direction_mₑ": {"along a": 4.9, "along b": "over 50", "normal to the ab plane": "over 50"}, "hole_density_of_states_mass_mₑ": 10, "effective_density_of_valence_states_at_300_K_per_cm3": 8.1e+20, "distance_to_the_next_valence_band_of_its_spin_eV": 0.0}, "ground_state": {"method": "r²SCAN+rVV10", "program": "dft", "energy_above_hull_meV_per_atom": 189, "magnetic_order": "antiferromagnetic"}, "notes_on_the_results": {"notes": ["Electrons: 82 mₑ normal to the bc plane, 430 along c and 1200 along b, with a harmonic mean of 200. Their density-of-states mass, with all bands and valleys, is 17.0 mₑ. At the edge's own wavevector, the next band of its spin lies 0.01 eV higher. Among the states within 0.1 eV of the edge, that vertical distance falls to zero.", "Holes: 4.92 mₑ along a, 260 along b and 410 normal to the ab plane, with a harmonic mean of 14.3. Their density-of-states mass, with all bands and valleys, is 10.1 mₑ. At the edge's own wavevector, the next band of its spin lies 0.02 eV lower. Among the states within 0.1 eV of the edge, that vertical distance falls to zero.", "HSE06 puts a band edge in another valley, so the masses may differ from these.", "The gap of these bands, 1.31 eV, is well under HSE06's, 2.89, but HSE06 can overstate the gaps of such compounds, so either may be the nearer.", "The magnetic cell is twice as large as the crystal's primitive cell. That folds the bands, so the next band can be the same one, brought from another wavevector."], "on_the_method": {"known_error": "We have no test on magnets or on crystals of molecules or on bands as narrow as its electrons' and holes', whose masses depend strongly on the functional, and whose real carriers often hop as small polarons."}}, "run_times": {"this_property": ["r²SCAN+rVV10 single point with band energies, 6 runs (124 atoms, 32 k-points, spin-polarised): from 44 s (bands at 20 k-points) to 10 min (bands at 160 k-points) on 16 vCPUs, summing to 30 min.", "BoltzTraP2, band interpolation and Boltzmann transport (124 atoms, 12 bands, 56 irreducible k-points): 2 s on 4 vCPUs (AMD EPYC).", "Together these used 8.1 vCPU-hours."]}}